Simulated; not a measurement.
{"formula": "PbMgGe2Cl8", "space_group": "P-1", "property": "effective masses", "method": {"name": "r²SCAN+rVV10 without spin–orbit coupling or phonons, as the bare bands' conductivity masses, averaged over each edge's carriers at 300 K", "program": "The DFT code and BoltzTraP2 26.3.1", "known_error": "Without spin–orbit coupling, masses in compounds of Tl, Pb, Bi, Po or At can be far off, and in our tests on two lead chalcogenides were about four times the measured ones or more."}, "notes": ["A carrier's mass is the harmonic mean over directions.", "The distance to the next band is the least at one k-point, among the states within 0.1 eV of the edge.", "Spin–orbit coupling on its heavy atoms can change the masses markedly.", "Coordinates of k are in the reciprocal axes of the conventional cell.", "The remaining notes are on the crystal's structure and ground state.", "Without spin–orbit coupling, the gap in r²SCAN+rVV10 of a halide of Tl or Pb is typically about 10% too narrow.", "With spin–orbit coupling a gap in r²SCAN+rVV10 is usually too narrow, so it needn't be nearer the real one than the gap without."], "caution": "The crystal's structure or ground state is in some doubt; see the notes after the results.", "structure": {"cell": {"a": 5.865, "b": 6.824, "c": 8.005, "alpha": 91.13, "beta": 94.82, "gamma": 93.5}, "sites": [["Pb", "1a", 0, 0, 0], ["Mg", "1b", 0, 0, 0.5], ["Ge", "2i", 0.4761, 0.5793, 0.27], ["Cl", "2i", 0.2095, 0.1903, 0.2989], ["Cl", "2i", 0.2042, 0.6925, 0.4421], ["Cl", "2i", 0.3047, 0.0927, 0.7393], ["Cl", "2i", 0.2635, 0.6466, 0.0187]], "relaxed_in": "r²SCAN+rVV10", "starting_structure": "a calculated one from the Alexandria database"}, "values": {"electron_mass_mₑ": 1.0, "electron_masses_by_direction_mₑ": {"at 6° from [1−10]": 0.44, "at 17° from [111]": 2.3, "at 16° from [11−1]": 4.1}, "electron_mass_within_layers_mₑ": 1.3, "electron_density_of_states_mass_mₑ": 1.7, "effective_density_of_conduction_states_at_300_K_per_cm3": 5.7e+19, "conduction_bottom_at": "zone-boundary point k = (0, 0.5, 0)", "distance_to_the_next_conduction_band_eV": 0.17, "hole_mass_mₑ": 2.2, "hole_masses_by_direction_mₑ": {"at 22° from [01−1]": 1.3, "at 24° from [101]": 2.5, "at 13° from [1−1−1]": 4.8}, "hole_mass_within_layers_mₑ": 2.8, "hole_density_of_states_mass_mₑ": 3.4, "effective_density_of_valence_states_at_300_K_per_cm3": 1.6e+20, "valence_top_at": "near k = (0.21, 0.16, −0.52)", "distance_to_the_next_valence_band_eV": 0.1}, "ground_state": {"method": "r²SCAN+rVV10", "program": "dft", "energy_above_hull_meV_per_atom": 65, "magnetic_order": "none"}, "notes_on_the_results": {"notes": ["The remaining notes are on the crystal's structure and ground state.", "The crystal's relaxation moved far from the starting structure."]}, "run_times": {"this_property": ["r²SCAN+rVV10 single point with band energies, 5 runs (12 atoms, 32 k-points): from 11 s (bands at 264 k-points) to 28 s (bands at 320 k-points) on 16 vCPUs (Intel Xeon), summing to 96 s.", "r²SCAN+rVV10 single point with band energies (12 atoms, 32 k-points, bands at 1 k-point): 13 s on 4 vCPUs (Intel Xeon).", "BoltzTraP2, band interpolation and Boltzmann transport (12 atoms, 5 bands, 593 irreducible k-points): 6 s on 4 vCPUs (AMD EPYC).", "Together these used 27 vCPU-minutes."]}}